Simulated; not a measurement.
{"material": "rock-salt MgO with 2 Ba for Mg in 16 formula units, with its cations in a quasi-random order, stress-free", "wanted": "its energy against competing phases", "series": ["rock-salt MgO with 2 M for Mg in 16 formula units, with its cations in a quasi-random order, stress-free: M changes", "rock-salt MgO with n times 1 Ba for Mg, with its cations in a quasi-random order, stress-free: the share changes", "rock-salt MO with 2 Ba for M in 16 formula units, with its cations in a quasi-random order, stress-free: M changes"], "method": "Plane-wave PAW DFT in VASP 6.6.1 (a patched build, r10), at 0 K and without spin, in a neutral periodic cell, Mg₁₄Ba₂O₁₆. It has a cutoff of 600 eV, mostly the GW potentials, a correction for Pulay stress, and 16 k-points, moved a quarter of a step off Γ. Its cations' order is the one in that cell whose pair correlations are nearest to a random alloy's. The learned potential PET-MAD searched for distortions from 34 shaken starts, and PBEsol relaxed its lowest minimum. Each functional relaxed the atoms and the lattice itself, and went on downhill wherever a vibration at Γ was unstable, alone or with a strain, whose stiffness was taken from the learned potential. So only distortions with this cell's period were tried. PBEsol then relaxed the cell again from the lowest minimum of at least eight more searches, each four times as long as the first and from another seed. None ended in another form of this phase that was clearly lower. Lower forms may remain. Each other phase has its own search and relaxations, in a cell and on a k-mesh of its own. HSE06's energies are for the r²SCAN+rVV10 structures, as PBEsol's on a fine k-mesh plus the hybrid's change from it on a coarse one.", "definitions": "A formula unit is that of the undoped host, MgO, with its share of any added or missing atoms. Energies have no zero-point or thermal part, and no surfaces. A cell's framework is the bonds of the cations on Mg's sites, up to 1.3 times each one's mean length. The cell counts as its phase while it keeps most of the ideal framework's bonds, gains few others, and keeps roughly its shape, so it may be tilted, distorted, or rebuilt around a dopant. Coordinations are Hoppe's effective ones. Other compounds of these elements, which weren't tried, may lie lower.", "known_errors": ["Against measurements, where the first method is judged by marks that were set beforehand.", "Whether (Be,Mg)O films grow as rock salt or as wurtzite, in r²SCAN+rVV10, PBEsol, the LDA and HSE06: it's right in 2, 2, 2 and 2 of 2 (mark 100%). That passes.", "No energy of splitting has a check against measurements.", "In four cases, finer k-meshes moved these energies by up to 1.5 meV per formula unit (6% of that difference), and HSE06's by up to 4 meV (1% of that one).", "A doped cell is one arrangement, and not an average over them. So the arrangement, and the cell's shape, can decide the sign of a change, and of a trend with the share.", "The learned potential slightly favours polar forms. Of the first 135 cells that were searched again from another seed, two ended lower, by 1 and 4 meV per formula unit. "], "doubts": ["Some of these results are doubtful; see the notes after them."], "a_formula_unit_could_split_into": {"rock-salt MgO": 0.875, "rock-salt BaO": 0.125}, "its energy over the compounds into which it could split, in meV per formula unit": {"r²SCAN+rVV10": 437.9, "PBEsol": 377.0, "LDA": 400.0, "HSE06": 416.0, "methods_agree_on_the_sign": "yes"}, "each_phase_in_r²SCAN+rVV10": {"rock-salt": {"space_group": "Fmm2", "a_b_c_A": [4.139, 4.618, 4.618], "volume_per_formula_unit_A3": 22.06, "mean_bond_A_and_coordination": {"Ba": [2.591, 6.7], "Mg": [2.086, 4.9]}, "framework's_bonds": {"ideal": 96, "lost": 12, "new": 4}, "largest_shift_from_an_ideal_site_A": 0.59, "HSE06_gap_eV": 4.68}, "rock-salt MgO": {"space_group": "Fm-3m", "a_b_c_A": [4.187, 4.187, 4.187], "volume_per_formula_unit_A3": 18.35, "mean_bond_A_and_coordination": {"Mg": [2.093, 6.0]}, "framework's_bonds": {"ideal": 48, "lost": 0, "new": 0}, "largest_shift_from_an_ideal_site_A": 0.0, "HSE06_gap_eV": 6.66}, "rock-salt BaO": {"space_group": "Fm-3m", "a_b_c_A": [5.521, 5.521, 5.521], "volume_per_formula_unit_A3": 42.08, "mean_bond_A_and_coordination": {"Ba": [2.761, 6.0]}, "framework's_bonds": {"ideal": 48, "lost": 0, "new": 0}, "largest_shift_from_an_ideal_site_A": 0.0, "HSE06_gap_eV": 3.31}}, "notes_on_the_results": {"doubts": ["The rock-salt cell is partly rebuilt, since its framework has 4 bonds that the ideal phase lacks."]}, "run_times": ["a search with the learned potential PET-MAD, 3 runs (16 to 32 atoms): 26 to 130 s each on 16 vCPUs (AMD EPYC).", "a search with the learned potential PET-MAD, 8 runs (32 atoms): 133 to 231 s each on 32 vCPUs (AMD EPYC, Intel Xeon).", "PBEsol permittivity and Born charges by perturbation theory in Quantum ESPRESSO (32 atoms): 1,705 s on 32 vCPUs (AMD EPYC).", "PBEsol forces on displaced atoms in Quantum ESPRESSO, 3 runs (32 atoms): 295 to 379 s each on 32 vCPUs (AMD EPYC)."]}